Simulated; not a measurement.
{"formula": "Y2IrP", "space_group": "Amm2", "property": "plasma frequency and Fermi velocity", "method": {"name": "r²SCAN", "program": "The DFT code and BoltzTraP2 26.3.1", "known_error": "In our tests on 28 metals, its plasma frequencies missed the measured ones by 13% in the median and were mostly too high, most of all in the magnets Fe and FeSn, at 1.7 and 2.6 times the measured."}, "notes": ["BoltzTraP2 interpolated the bands from 1026 irreducible k-points. The sums over the Fermi surface are at 300 K, without spin–orbit coupling. The plasma frequency is Drude's, unscreened. All electrons are taken to have one mean free path λ, which isn't calculated. Correlations that make electrons heavier are left out."], "structure": {"cell": {"a": 4.154, "b": 3.855, "c": 10.511}, "sites": [["Y", "2a", 0, 0, 0], ["Y", "2b", 0.5, 0, 0.2782], ["Ir", "2a", 0, 0, 0.7225], ["P", "2b", 0.5, 0, 0.5614]], "relaxed_in": "r²SCAN", "starting_structure": "a calculated one from the Alexandria database"}, "values": {"plasma_frequency_eV": 2.57, "rms_fermi_velocity_1e5_m_per_s": 4.0, "resistivity_times_mean_free_path_1e-16_ohm_m2": 33.3, "lowest_plasma_frequency_eV": 1.21, "highest_plasma_frequency_eV": 3.31, "resistivity_times_mean_free_path_along_best_axis_1e-16_ohm_m2": 24.6, "resistivity_times_mean_free_path_along_worst_axis_1e-16_ohm_m2": 112}, "ground_state": {"method": "r²SCAN", "program": "dft", "energy_above_hull_meV_per_atom": 104, "magnetic_order": "none"}, "notes_on_the_results": {"notes": ["The plasma frequency is 3.31 eV along b, 2.73 along a and 1.21 along c, with a root mean square of 2.57. On their own k-mesh, these sums have 0.33 states per eV and atom at the Fermi level.", "The resistivity times λ is 24.6 × 10⁻¹⁶ Ω m² along b, 24.6 along a and 112 along c, with a harmonic mean of 33.3."]}, "run_times": {"this_property": ["r²SCAN single point with band energies, 4 runs (4 atoms, 560 k-points): from 19 s (bands at 396 k-points) to 36 s (bands at 320 k-points) on 4 vCPUs, summing to 1.7 min.", "r²SCAN single point with band energies (4 atoms, 560 k-points, bands at 1,026 k-points): 10 s on 16 vCPUs (AMD EPYC).", "BoltzTraP2, band interpolation and Boltzmann transport, 3 runs (4 atoms, 3 bands): from 4 s (156 irreducible k-points) to 8 s (1,026 irreducible k-points) on 4 vCPUs (AMD EPYC), summing to 16 s.", "Together these used 11 vCPU-minutes."]}}